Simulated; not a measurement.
{"formula": "C16H16Cl2N4", "space_group": "P-1", "property": "relaxed structure and formation energy", "method": {"name": "r²SCAN+rVV10", "program": "dft", "known_error": "On molecular and organic crystals with hydrogen in our tests, none with a Hubbard U, it put 14 formation energies 0.1 eV per atom below their measured enthalpies, and made volumes 5% too small, on average. Its competing phases and elements may have used any of our builds. Put on one zero, their energies agreed within 0.13 meV per atom in nine of ten, but about one magnetic run in fifty ended in another state."}, "notes": ["The hull is built from a list of measured and predicted phases of these elements, in the same method. Most of those were relaxed by a learned potential and then loosely by DFT, which in a few left the potential's cell as it was.", "The formation energy leaves out zero-point energy, which matters with so much hydrogen, and in our tests those of compounds rich in N–H bonds lay 0.06 to 0.19 eV per atom below their measured enthalpies.", "The cohesive energy is relative to free atoms, and not to free molecules.", "An organic compound can lie far above the hull and still keep, since its bonds change only over high barriers.", "The groups are judged by their atoms' distances, and leave out bonds to metals.", "A label such as C1 counts that element's sites, in the structure's order.", "The formation energy is relative to graphite, H₂ molecules, N₂ molecules and Cl₂ molecules.", "Our list of phases has no other structure of this formula, so none was compared.", "In a crystal of molecules, the gap in r²SCAN+rVV10 was typically 35 to 45% narrower than by G₀W₀ in our tests."], "structure": {"cell": {"a": 7.855, "b": 9.768, "c": 11.427, "alpha": 92.73, "beta": 101.86, "gamma": 113.54}, "sites": [["C", "2i", 0.0259, 0.283, 0.1997], ["C", "2i", 0.0217, 0.0447, 0.2726], ["C", "2i", 0.028, 0.8221, 0.7059], ["C", "2i", 0.0809, 0.2659, 0.4195], ["C", "2i", 0.2531, 0.4728, 0.9715], ["C", "2i", 0.2715, 0.5114, 0.8581], ["C", "2i", 0.2974, 0.8738, 0.4647], ["C", "2i", 0.317, 0.7978, 0.6712], ["C", "2i", 0.3556, 0.5811, 0.0725], ["C", "2i", 0.3348, 0.8461, 0.357], ["C", "2i", 0.3899, 0.6568, 0.8411], ["C", "2i", 0.3903, 0.6982, 0.7193], ["C", "2i", 0.4186, 0.6956, 0.5371], ["C", "2i", 0.4777, 0.7259, 0.0608], ["C", "2i", 0.4495, 0.6733, 0.4222], ["C", "2i", 0.4937, 0.7609, 0.9463], ["H", "2i", -0.0054, 0.6148, 0.7814], ["H", "2i", 0.0226, 0.0336, 0.663], ["H", "2i", 0.0363, 0.3547, 0.4413], ["H", "2i", 0.0508, 0.0174, 0.8185], ["H", "2i", 0.0635, 0.1927, 0.4895], ["H", "2i", 0.0607, 0.7737, 0.8909], ["H", "2i", 0.1769, 0.3163, 0.2013], ["H", "2i", 0.1759, 0.0852, 0.2824], ["H", "2i", 0.1582, 0.3593, 0.9795], ["H", "2i", 0.2325, 0.3204, 0.4212], ["H", "2i", 0.2418, 0.9543, 0.486], ["H", "2i", 0.3107, 0.9344, 0.8027], ["H", "2i", 0.3052, 0.9059, 0.2836], ["H", "2i", 0.3424, 0.5553, 0.162], ["H", "2i", 0.4418, 0.1916, 0.8591], ["H", "2i", 0.493, 0.4078, 0.5962], ["N", "2i", 0.2394, 0.8877, 0.7159], ["N", "2i", 0.3377, 0.7962, 0.5547], ["N", "2i", 0.4089, 0.7462, 0.3344], ["N", "2i", 0.4529, 0.6367, 0.6374], ["Cl", "2i", 0.134, 0.3754, 0.7337], ["Cl", "2i", 0.3472, 0.0574, 0.0656]], "relaxed_in": "r²SCAN+rVV10", "before_relaxation": {"source": "a measured one from the Crystallography Open Database", "space_group": "P-1", "cell": {"a": 8.148, "b": 9.855, "c": 11.526, "alpha": 93.22, "beta": 99.32, "gamma": 113.03}, "sites": [["C", "2i", 0.0145, 0.2594, 0.1899], ["C", "2i", 0.0146, 0.0436, 0.2837], ["C", "2i", 0.031, 0.8227, 0.7064], ["C", "2i", 0.0731, 0.2763, 0.407], ["C", "2i", 0.2438, 0.4741, 0.9654], ["C", "2i", 0.2582, 0.5125, 0.8528], ["C", "2i", 0.3018, 0.8676, 0.4596], ["C", "2i", 0.3067, 0.7907, 0.6641], ["C", "2i", 0.3473, 0.5779, 0.062], ["C", "2i", 0.3515, 0.8445, 0.357], ["C", "2i", 0.373, 0.6526, 0.8328], ["C", "2i", 0.376, 0.6943, 0.7116], ["C", "2i", 0.4215, 0.6962, 0.5348], ["C", "2i", 0.4642, 0.7172, 0.0471], ["C", "2i", 0.4674, 0.6803, 0.4229], ["C", "2i", 0.4765, 0.7522, 0.9338], ["H", "2i", 0.0025, 0.6498, 0.8006], ["H", "2i", 0.0178, 0.0118, 0.6516], ["H", "2i", 0.0273, 0.3511, 0.4189], ["H", "2i", 0.0521, 0.0183, 0.79], ["H", "2i", 0.0594, 0.2183, 0.4718], ["H", "2i", 0.0639, 0.8012, 0.8817], ["H", "2i", 0.1389, 0.282, 0.1856], ["H", "2i", 0.1428, 0.0757, 0.2863], ["H", "2i", 0.1652, 0.3794, 0.9757], ["H", "2i", 0.1996, 0.3232, 0.4033], ["H", "2i", 0.2462, 0.9327, 0.4693], ["H", "2i", 0.2978, 0.9719, 0.7361], ["H", "2i", 0.3278, 0.8957, 0.2956], ["H", "2i", 0.3378, 0.5534, 0.1381], ["H", "2i", 0.4657, 0.2128, 0.8874], ["H", "2i", 0.4762, 0.3835, 0.5894], ["N", "2i", 0.2296, 0.8808, 0.7078], ["N", "2i", 0.3369, 0.7909, 0.5497], ["N", "2i", 0.4338, 0.7515, 0.3365], ["N", "2i", 0.4474, 0.6364, 0.6328], ["Cl", "2i", 0.122, 0.3806, 0.7332], ["Cl", "2i", 0.3704, 0.0715, 0.0821]]}}, "values": {"formation_energy_eV_per_atom": -0.045, "energy_above_hull_meV_per_atom": 271, "cohesive_energy_eV_per_atom": 4.85, "band_gap_eV": 2.91, "gap_is_direct": true, "least_direct_gap_eV": 2.91, "density_g_per_cm3": 1.43, "volume_Å3_per_atom": 10.24, "magnetic_order": "none", "covalent_groups_of_non_metals_per_formula_unit": {"C16H16Cl2N4": 1}, "dimensions_of_bonding": 0, "is_polar": false, "nearest_neighbours_Å": {"H–N": 1.02, "C–H": 1.08, "C–N": 1.32, "C–C": 1.36, "C–Cl": 1.73}, "neighbours": {"C1, C2 and C4": "3 H at 1.09 Å and 1 C at 1.52 to 1.53 Å", "C3": "1 N at 1.50 Å and 3 C (2 at 1.52 and 1 at 1.53 Å)", "C5, C9 and C14": "1 H at 1.08 Å and 2 C at 1.39 Å (C–C–C 119 to 121°)", "C6 and C16": "2 C at 1.39 to 1.40 Å (123° apart) and 1 Cl at 1.73 to 1.75 Å", "C7, C10 and C15": "1 H at 1.08 to 1.09 Å, 1 C at 1.36 to 1.41 Å and 1 N at 1.32 to 1.36 Å (C–C–N 117 to 124°)", "C8 and C13": "2 N at 1.33 to 1.39 Å and 1 C at 1.40 to 1.41 Å", "C11": "3 C (2 at 1.40 and 1 at 1.47 Å)", "C12": "1 N at 1.36 Å and 2 C at 1.40 and 1.47 Å", "H1, H2, H3, H4, H5, H6, H7, H8, H9, H10, H11, H13, H14, H15 and H16": "1 C at 1.08 to 1.09 Å", "H12": "1 N at 1.02 Å, facing 1 Cl at 2.76 Å (N–H···Cl 129°)", "N1": "1 H at 1.02 Å and 2 C at 1.38 and 1.50 Å (C–N–C 119°)", "N2": "3 C (1 at 1.36, 1 at 1.37 and 1 at 1.39 Å)", "N3 and N4": "2 C at 1.32 to 1.36 Å (105 to 118° apart)", "Cl1 and Cl2": "1 C at 1.73 to 1.75 Å"}, "lowest_mixture_of_other_formulas": [{"formula": "C", "share_of_atoms": 0.408}, {"formula": "NH4Cl", "space_group": "P-43m", "share_of_atoms": 0.316, "formation_energy_eV_per_atom": -0.706, "structure_is_from": "the Materials Project"}, {"formula": "NH3", "space_group": "P2_13", "share_of_atoms": 0.21, "formation_energy_eV_per_atom": -0.365, "structure_is_from": "the Materials Project"}, {"formula": "CH4", "space_group": "I-43m", "share_of_atoms": 0.066, "formation_energy_eV_per_atom": -0.258, "structure_is_from": "the Materials Project"}], "energy_above_that_mixture_meV_per_atom": 271}, "measured": ["Measured at an unlisted temperature: a = 8.148 Å, b = 9.855 Å, c = 11.526 Å, α = 93.22°, β = 99.32° and γ = 113.03° (Fatima et al., Acta Crystallographica E, 2013; COD 2238049). The relaxed volume is 6.6% smaller. In the measured cell, the relaxed fractional coordinates put every atom but H within 0.24 Å of its measured place, and every H within 0.88 Å. A measured place of H is often rough, above all where it was found with X-rays, which hardly see H and put it too near the atom that it is bonded to."], "notes_on_the_results": {"notes": ["DFT reaches this structure both by itself and after a learned potential has taken the relaxation's first steps. No distortion of lower symmetry was looked for, except any that an order of spins or orbitals brings, so the crystal may be unstable against one.", "Its volume ends 7% smaller than in the measured structure from which it began. The calculation leaves out thermal and zero-point expansion.", "The strongest bonds, judged by their lengths, form separate C₁₆H₁₆N₄Cl₂ groups, and the shortest contact between those is H–H at 2.29 Å. Between atoms other than H it is C–C at 3.06 Å.", "No moments survive from a start with parallel spins.", "The band gap is direct, at the zone-boundary point k = (0, 0, 0.5). Here k is in the reciprocal axes of the conventional cell."]}, "run_times": {"relaxation_and_ground_state": ["The learned potential PET-MAD, first guess at the structure, which DFT may not use (76 atoms): 91 s on 4 vCPUs (AMD EPYC).", "r²SCAN+rVV10 single point, 2 runs (76 atoms, 12 k-points, spin-polarised): 27 to 33 s each on 16 vCPUs (Intel Xeon).", "r²SCAN+rVV10 relaxation, 3 runs (76 atoms): from 26 s (60 k-points, 2 steps) to 41 s (12 k-points, 15 steps) on 16 vCPUs, summing to 1.7 min.", "r²SCAN+rVV10 single point with band energies, 2 runs (76 atoms, 12 k-points): 8 s (bands at 7 k-points) and 31 s (bands at 66 k-points) on 16 vCPUs.", "Together these used 59 vCPU-minutes."]}}